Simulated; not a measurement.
{"formula": "CdZnGa4S8", "space_group": "P-4", "property": "Bader charges", "method": {"name": "r²SCAN, with Bader's analysis of the density", "program": "our DFT code", "known_error": "In our tests on over 100 crystals, our DFT code's and VASP's mean charges of an element differed by 0.01 e in the median, and by about 0.3 e at most, in perchlorates, where our DFT code's match a calculation with all the electrons."}, "notes": ["A Bader charge is not an oxidation state: in a salt it's usually smaller, and in an alloy it also counts how the atoms share the space.", "Our own script averages the atoms' charges, and gives any maximum of the density on a bond between two like atoms of a non-metal or metalloid to those atoms.", "The remaining notes are on the crystal's structure and ground state.", "The gap in r²SCAN is typically 20 to 30% too narrow, by our tests."], "structure": {"cell": {"a": 5.443, "c": 10.344}, "sites": [["Cd", "1a", 0, 0, 0], ["Zn", "1d", 0.5, 0.5, 0.5], ["Ga", "1b", 0, 0, 0.5], ["Ga", "1c", 0.5, 0.5, 0], ["Ga", "2g", 0, 0.5, 0.2545], ["S", "4h", 0.2443, 0.2434, 0.3729], ["S", "4h", 0.2665, 0.2701, 0.8617]], "relaxed_in": "r²SCAN", "starting_structure": "a calculated one from the Materials Project"}, "values": {"mean_charges_e": {"Cd": 0.93, "Zn": 0.98, "Ga": 1.32, "S": -0.9}, "mean_basin_volumes_Å3": {"Cd": 19.6, "Zn": 13.6, "Ga": 12.5, "S": 27.9}}, "ground_state": {"method": "r²SCAN", "program": "our DFT code", "energy_above_hull_meV_per_atom": 7, "magnetic_order": "none"}, "run_times": {"this_property": ["Our DFT code, r²SCAN single point with Bader charges (14 atoms, 128 k-points): 40 s on 4 vCPUs (Intel Xeon)."]}}